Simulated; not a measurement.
{"formula": "WS2", "space_group": "P6_3/mmc", "property": "point defect", "of": {"defect": "O on S's site"}, "method": {"name": "r²SCAN+rVV10 supercell at one k-point, searched from several starting structures in PBEsol, corrected for its size, and set against HSE06's band edges", "program": "VASP 6.6.1, with our DFT code for the band edges and the permittivity, and pydefect 0.10.1 for the correction", "known_error": "This sort of defect wasn't checked systematically, but donors' levels deeper than 0.1 eV were 0.4 eV from measured ones on average, and anion vacancies' 0.6 eV; formation energies were 0.5 eV off for Schottky and Frenkel pairs, nearly all in halides, and a like calculation of neutral oxygen vacancies was 0.8 eV off."}, "notes": ["Charges from +2 to −2 were calculated, in a supercell of 54 atoms whose images lie 9.5 Å apart. There, at one mean-value k-point, away from Γ, VASP relaxed 13 defect structures with PBEsol, and then, with r²SCAN+rVV10, the best at each charge that the defect held. A relaxation stops, often at its first step in the second functional, once it is predicted to gain under 4 meV more in the first or 8 meV in the second, and that gain is counted. One that runs out of steps may have up to 50 meV left. The size correction (after Kumagai and Oba) uses a static permittivity of 5.2 to 13.2 by axis.", "O₂ is taken as no richer than at 1000 K and 1 bar, and all else is at 0 K.", "An electron that might trap itself beside it wasn't sought. Only the nearest neighbours are listed, so longer bonds may be left out.", "The remaining notes are on the crystal's structure and ground state.", "A crystal with this formula and space group has been made, but this one began from another, predicted structure, and needn't have the same arrangement of atoms.", "The gap in r²SCAN+rVV10 is typically 20 to 30% too narrow, by our tests."], "structure": {"cell": {"a": 3.173, "c": 12.623}, "sites": [["W", "2b", 0, 0, 0.25], ["S", "4f", "1/3", "2/3", 0.1263]], "relaxed_in": "r²SCAN+rVV10", "starting_structure": "a calculated one from the Open Quantum Materials Database"}, "values": {"host_band_gap_eV": 1.66, "stable_charges": [0], "transition_levels": [], "formation_energy_with_fermi_level_at_valence_band_top_eV": {"0": 0.46}, "formation_energy_with_fermi_level_in_mid_gap_eV": 0.46, "growth_for_these_energies": {"favours_the_defect": "most", "chemical_potentials_from_elements_at_0_K_eV": {"O": -3.22, "S": -1.37}, "in_equilibrium_with": ["solid WO₂ from the Materials Project"]}}, "ground_state": {"method": "r²SCAN+rVV10", "program": "our DFT code", "energy_above_hull_meV_per_atom": 6, "magnetic_order": "none"}, "notes_on_the_results": {"notes": ["Aligned by the mean electrostatic potential, HSE06's valence-band top lies 0.23 eV below r²SCAN+rVV10's, and its conduction-band bottom 0.19 eV above r²SCAN+rVV10's, whose gap is 1.23 eV with the supercell's settings. These values leave out spin–orbit coupling, which narrows the ground state's gap by 0.06 eV. Unless it is said below, a deep level stays put while those edges move, so its depth changes by that edge's shift.", "The defect is neutral at every Fermi level, with no level in the gap.", "At a charge of 0, it has 3 W at 2.08 Å, where S had 3 W at 2.41 Å, and lies 0.5 Å off the site.", "The remaining notes are on the crystal's structure and ground state.", "The crystal lies 6 meV per atom above another structure of this formula, a measured one (COD 9012191) in space group P6_3/mmc too but with its atoms arranged differently."]}, "run_times": {"this_property": ["Our DFT code, r²SCAN single point, 2 runs (6 atoms): 3 s (98 k-points) and 4 s (432 k-points) on 4 vCPUs (AMD EPYC).", "Our DFT code, r²SCAN single point with band energies, 4 runs (6 atoms): from 3 s (98 k-points, bands at 14 k-points) to 6 s (243 k-points, bands at 4 k-points) on 4 vCPUs (AMD EPYC), summing to 19 s.", "Our DFT code, HSE06 single point with band energies (6 atoms, 243 k-points, bands at 4 k-points): 52 s on 16 vCPUs (AMD EPYC).", "Our DFT code, r²SCAN DFPT Γ-point phonons, permittivity and Born charges with their ground state (6 atoms, 243 k-points, further k-points of its own for the field's response): 17 s on 16 vCPUs (AMD EPYC).", "pydefect, finite-size charge corrections, 12 runs: 2 to 3 s each on 4 vCPUs (AMD EPYC), summing to 29 s.", "Its runs, timed or not, include those on the perfect crystal, and any on an element, but not those behind its hull of competing phases."]}}